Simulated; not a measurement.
{"formula": "Ca2Cr2O7", "space_group": "P-1", "property": "electronic permittivity and Born charges", "method": {"name": "HSE06 perturbation theory, with the ions held, on the structure from r²SCAN+U (U = 1 eV on Cr), in its magnetic order", "program": "dft", "known_error": "In our tests of HSE06 on 15 magnetic insulators, beside four in which it gave no value or didn't finish, the electronic permittivity was typically 6% from the measured one, and no crystal's mean error was much over 10%, except in two compounds of Eu, whose values were 20 and 51% too high."}, "notes": ["The indices and the reflectance, at normal incidence, hold well below the gap and above the vibrations, and the polarisability is by Clausius and Mossotti's relation. A single permittivity is a mean over directions, and the single index and the reflectance follow from the mean electronic permittivity. The principal indices are listed lowest first, and the birefringence is their spread.", "Tensors have x along a and y in the plane of a and b, and a Born tensor is that of the atom at its site's listed position, with a row for each direction of the field. An element's sites are numbered in the structure's order.", "The structure's stability wasn't tested in HSE06.", "The remaining notes are on the crystal's structure and ground state.", "r²SCAN+U can choose the wrong magnetic order, or give one to a crystal that really has none."], "caution": "Some of these results are doubtful; see the notes after them.", "values": {"electronic_permittivity": 3.9, "refractive_index": 1.97, "principal_refractive_indices": [1.875, 1.96, 2.084], "birefringence": 0.209, "reflectance_below_the_gap": 0.107, "electronic_polarisability_Å3_per_formula_unit": 16.6, "electronic_permittivity_tensor": [[4.14, -0.17, -0.24], [-0.17, 3.94, 0.15], [-0.24, 0.15, 3.63]], "born_charges_e": [{"site": "Ca1", "mean": 2.81, "tensor": [[2.59, 0.16, 0.19], [-0.22, 3.2, -0.07], [0.36, -0.07, 2.63]]}, {"site": "Ca2", "mean": 2.84, "tensor": [[2.9, 0.13, -0.09], [0.38, 2.7, 0.11], [-0.22, -0.11, 2.93]]}, {"site": "Cr1", "mean": 4.12, "tensor": [[5.06, -0.34, -0.56], [-0.33, 4.4, 0.12], [-1.23, 0.71, 2.92]]}, {"site": "Cr2", "mean": 3.8, "tensor": [[3.7, -0.39, -0.33], [-0.21, 3.72, 0.26], [0.23, -0.11, 3.98]]}, {"site": "O1", "mean": -1.97, "tensor": [[-2.47, 0.95, 0.63], [0.78, -1.37, -0.08], [0.75, -0.03, -2.07]]}, {"site": "O2", "mean": -1.88, "tensor": [[-1.46, -0.66, 0.89], [-0.58, -1.81, 0.77], [0.68, 0.93, -2.38]]}, {"site": "O3", "mean": -1.97, "tensor": [[-2.65, 0.91, -0.91], [1.04, -1.55, 0.46], [-1.07, 0.5, -1.72]]}, {"site": "O4", "mean": -1.65, "tensor": [[-1.13, -0.49, -0.5], [-0.55, -2.17, -0.91], [-0.51, -1.01, -1.65]]}, {"site": "O5", "mean": -2.03, "tensor": [[-1.56, -0.7, -0.45], [-0.95, -2.58, -0.77], [-0.51, -0.7, -1.95]]}, {"site": "O6", "mean": -2.02, "tensor": [[-2.27, -1.1, 0.55], [-0.81, -2.7, 0.85], [0.64, 0.6, -1.08]]}, {"site": "O7", "mean": -2.04, "tensor": [[-2.69, 1.51, 0.58], [1.44, -1.83, -0.75], [0.88, -0.72, -1.61]]}]}, "structure": {"cell": {"a": 6.655, "b": 6.903, "c": 6.964, "alpha": 86, "beta": 62.92, "gamma": 83.82}, "sites": [["Ca", "2i", 0.2273, 0.4222, 0.2371], ["Ca", "2i", 0.2418, 0.8399, 0.8256], ["Cr", "2i", 0.2239, 0.934, 0.349], ["Cr", "2i", 0.3055, 0.3375, 0.7309], ["O", "2i", 0.0277, 0.8946, 0.6309], ["O", "2i", 0.1429, 0.1792, 0.9186], ["O", "2i", 0.1575, 0.4502, 0.6074], ["O", "2i", 0.2374, 0.7748, 0.1827], ["O", "2i", 0.3712, 0.5066, 0.8578], ["O", "2i", 0.3919, 0.1198, 0.2517], ["O", "2i", 0.4476, 0.7911, 0.4348]], "relaxed_in": "r²SCAN+U (U = 1 eV on Cr)", "starting_structure": "a guess, made by putting other elements into another crystal's structure, and relaxing or resizing it with learned potentials"}, "ground_state": {"method": "r²SCAN+U", "program": "dft", "energy_above_hull_meV_per_atom": 55, "magnetic_order": "ferromagnetic", "kind_of_order_is_decided_in_this_method": false}, "notes_on_the_results": {"notes": ["Where the gap without exact exchange is narrow or closed, as it is here, HSE06's electronic permittivity can be far off.", "The remaining notes are on the crystal's structure and ground state.", "The magnetic order is undecided, since the lowest states are too close to rank with confidence.", "The gap depends on the order: in r²SCAN+U and on the same k-points, another state, with opposed spins and no net moment, has a gap that is 0.12 eV wider.", "In our tests on oxides of tetravalent or pentavalent Cr, so narrow a gap in r²SCAN with a U was typically a quarter of HSE06's. So it may be several times too narrow, though the only one that we could set against measurement was too wide."]}, "run_times": {"this_property": ["HSE06 single point (22 atoms, 36 k-points, spin-polarised): 25 min on 16 vCPUs (Intel Xeon).", "HSE06 DFPT permittivity and Born charges with their ground state (22 atoms, 36 k-points, further k-points of its own for the field's response, spin-polarised): 23 min on 32 vCPUs (Intel Xeon).", "Together these used 19 vCPU-hours."]}}